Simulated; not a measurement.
{"reaction": "Pt(CO)3(NMe3) → Pt(CO)3 + NMe3", "what": "Loss of NMe3 from tricarbonyl(trimethylamine)platinum as a neutral molecule, in the gas", "ligands": {"CO": "carbonyl", "NMe3": "trimethylamine"}, "about": "Each species is calculated as one uncharged molecule in vacuum, in its lowest form found, whatever its form in a real solid, liquid or vapour. Molecules are chosen to fill series, and some have never been made.", "series": ["Loss of L from Pt(CO)3L as a neutral molecule, in the gas"], "method": {"program": "The DFT code, in Gaussian basis sets, with all electrons and scalar relativity (X2C).", "structures": "Shapes, conformers and spins were searched with the learned potential OrbMol-v2. The lowest few of each spin were then relaxed in PBE0-D3(BJ), which also gave the harmonic vibrations. That used x2c-TZVPPall on C and H, and the energies' basis on other atoms.", "energies": "Single points on those structures, each with a search for lower electronic states, in x2c-TZVPPall (quadruple zeta from K on) with added diffuse functions, and with no counterpoise correction. Open shells are unrestricted, and so is a singlet where that lowers it. Each species has the spin that is lowest in ωB97M-V, which is the main method. ωB97M(2) is a double hybrid.", "CCSD(T)": "On restricted Hartree–Fock orbitals, in x2c-TZVPPall, plus MP2's change on going to x2c-QZVPPall with added diffuse functions. Hf to Hg instead have cc-pwCVTZ-PP and cc-pwCVQZ-PP, with core potentials. The valence is correlated, with any shells just under it, and the rest is frozen. It isn't extrapolated to a complete basis.", "thermal_terms": "An ideal gas at 1 bar, of rigid rotors with PBE0-D3(BJ)'s unscaled harmonic vibrations. The entropy of modes under about 100 cm⁻¹ is damped by Grimme's formula. Only one conformer counts, so entropies and free energies of floppy molecules are rough. All the methods share these terms, and the spin–orbit shift.", "charges_and_bond_orders": "Intrinsic charges and spin populations come from the DFT code's own form of intrinsic atomic orbitals, and bond orders are Wiberg–Mayer indices in similar orbitals.", "spin_orbit_coupling": "Its shift is that of self-consistent two-component PBE0, in a triple-zeta basis with spin–orbit core potentials on heavy atoms. A light degenerate radical has its first-order lowering instead, and a free F, Cl or Br atom has its hydride's shift plus that lowering (an atom's from the DFT code's built-in PBE atom)."}, "check_against_measurements": "This reaction counts as unchecked, as the check had too few cases like it. On 25 measured binding enthalpies of neutral ligands (mostly CO on transition metals, and amines and ethers on group 13), ωB97M-V is off by a mean of 13 kJ/mol (12%), and misses the marks that were set beforehand.", "check_of_the_search": "Of 139 random reactions that were searched again, with 2.5 times the effort and other random starts, 0 of 263 species and 2 of 32 saddles came out over 4 kJ/mol lower. The largest fall in a barrier was 41 kJ/mol (13%). The reaction enthalpies moved by a mean of 0.1 kJ/mol (0.04%). That leaves out 1 whose repeat hadn't ended.", "products_less_reactants": {"enthalpy_at_298_K_kJ_per_mol": {"ωB97M-V": 26.9, "PBE0-D3(BJ)": 29.8, "r²SCAN-D4": 38.1, "ωB97M(2)": 37.9, "CCSD(T)": 32.6}, "agreement": "The 5 values agree on its sign. They span 11 kJ/mol, or 42% of ωB97M-V's.", "its_parts_kJ_per_mol": {"ωB97M-V electronic energy": 33.2, "spin–orbit shift": 1.0, "PBE0-D3(BJ) zero-point energy": -5.8, "heating to 298 K": -1.5}, "PBE0-D3(BJ)_entropy_at_298_K_J_per_mol_K": 152, "ωB97M-V_Gibbs_energy_at_1_bar_kJ_per_mol": {"298 K": -19, "500 K": -52, "700 K": -86}, "D3(BJ)_dispersion's_part_of_PBE0's_value_kJ_per_mol": 21.2}, "the_broken_bond_in_PBE0-D3(BJ)": {"ligand": "NMe3", "distances_Å": {"Pt–N": 2.542}, "bond_order": 0.08, "relaxed_force_constant_N_per_m": 23, "ligand's_intrinsic_charge_e": 0.08, "ligand's_Bader_charge_e": 0.12, "electronic_energy_to_part_the_unrelaxed_fragments_kJ_per_mol": 56, "their_relaxation_afterwards_kJ_per_mol": {"the rest": -19, "the ligand": -1}}, "ceilings_on_the_rate": {"method": "A rough ceiling, as no path was searched: the equilibrium constant, times the rate at which the two products would rejoin if every collision of hard spheres 5 Å across did so, and at most kT/h. A barrier to rejoining, a change of spin or the need to line up makes the real rate lower, perhaps by powers of ten. It's the forward rate alone, in the high-pressure limit, so a small molecule at a reactor's pressure can be far slower, and a surface far faster. The rates aren't checked against measurements, and an error of 10 kJ/mol changes one 8-fold at 300 °C. The methods share their entropies, whose error can be tenfold too, and isn't in the spread.", "200 °C": "In every method it's at the cap that kT/h sets, 10^13.0 per s, so the energies don't limit it.", "300 °C": "In every method it's at the cap that kT/h sets, 10^13.1 per s, so the energies don't limit it.", "400 °C": "In every method it's at the cap that kT/h sets, 10^13.1 per s, so the energies don't limit it."}, "species": [{"species": "Pt(CO)3(NMe3)", "name": "tricarbonyl(trimethylamine)platinum", "formula": "C6H9NO3Pt", "spin": "singlet", "starts_relaxed": {"by the learned potential": 24, "by DFT, until clearly higher": 3}, "in_PBE0-D3(BJ)": {"bonds_to_the_centre": [{"ligand": "CO", "count": 3, "distances_Å": {"Pt–C": 1.912}, "bond_order": 0.81, "relaxed_force_constant_N_per_m": 255, "ligand's_intrinsic_charge_e": -0.25}, {"ligand": "NMe3", "count": 1, "distances_Å": {"Pt–N": 2.542}, "bond_order": 0.08, "relaxed_force_constant_N_per_m": 23, "ligand's_intrinsic_charge_e": 0.08}], "angles_degrees": {"C–Pt–C": [117], "C–Pt–N": [100, 101]}, "centre's_charge_e": {"intrinsic": 0.66, "Bader": 0.33}, "dipole_moment_D": 4.21, "highest_filled_level_eV": -6.53, "orbital_gap_eV": 4.75, "zero_point_energy_kJ_per_mol": 383.1, "entropy_at_298_K_J_per_mol_K": 504, "strongest_harmonic_infrared_bands_[cm⁻¹,km/mol]": [[401, 124], [862, 81], [2098, 2493], [2157, 183], [2984, 272]], "atoms_Å": "Pt 0.000 0.000 0.000; C -1.233 -0.875 -1.170; O -1.971 -1.324 -1.914; C -0.711 1.357 1.145; O -1.140 2.216 1.759; C 1.773 0.273 -0.662; O 2.798 0.494 -1.109; C 1.278 -1.341 2.744; N 0.417 -1.853 1.689; C -0.860 -2.275 2.245; C 1.062 -2.968 1.012; H 0.798 -0.495 3.235; H 1.488 -2.114 3.498; H 2.222 -1.002 2.318; H -1.508 -2.640 1.449; H -0.727 -3.077 2.987; H -1.350 -1.430 2.728; H 0.423 -3.330 0.206; H 2.008 -2.641 0.582; H 1.258 -3.798 1.707"}}, {"species": "Pt(CO)3", "name": "tricarbonylplatinum", "formula": "C3O3Pt", "spin": "singlet", "starts_relaxed": {"by the learned potential": 16, "by DFT, until clearly higher": 4}, "in_PBE0-D3(BJ)": {"bonds_to_the_centre": [{"ligand": "CO", "count": 3, "distances_Å": {"Pt–C": 1.922}, "bond_order": 0.76, "relaxed_force_constant_N_per_m": 251, "ligand's_intrinsic_charge_e": -0.17}], "angles_degrees": {"C–Pt–C": [120]}, "centre's_charge_e": {"intrinsic": 0.5, "Bader": 0.29}, "dipole_moment_D": 0.0, "highest_filled_level_eV": -7.8, "orbital_gap_eV": 4.86, "zero_point_energy_kJ_per_mol": 61.3, "entropy_at_298_K_J_per_mol_K": 369, "strongest_harmonic_infrared_bands_[cm⁻¹,km/mol]": [[377, 198], [469, 6], [523, 27], [2130, 2615]], "atoms_Å": "Pt 0.000 0.000 0.000; C 0.882 -1.120 -1.288; O 1.405 -1.782 -2.048; C 0.048 1.911 -0.196; O 0.077 3.040 -0.310; C -0.927 -0.791 1.485; O -1.476 -1.261 2.361"}}, {"species": "NMe3", "name": "trimethylamine", "formula": "C3H9N", "smiles": "CN(C)C", "spin": "singlet"}], "run_times": ["search over shapes, conformers and spins, with the learned potential OrbMol-v2, 3 runs (7 to 20 atoms): 18 to 72 s each on 4 vCPUs (AMD EPYC).", "PBE0-D3(BJ) relaxations and vibrations, in the DFT code (20 atoms): 768 s on 8 vCPUs (AMD EPYC).", "single points in four functionals, with PBE0's charges and bond orders, in the DFT code (20 atoms): 347 s on 8 vCPUs (AMD EPYC).", "PBE0-D3(BJ) relaxations and vibrations, in the DFT code, 2 runs (7 to 13 atoms): 19 to 726 s each on 4 vCPUs (AMD EPYC).", "single points in four functionals, with PBE0's charges and bond orders, in the DFT code, 2 runs (7 to 13 atoms): 40 to 111 s each on 4 vCPUs (AMD EPYC).", "PBE0 single points without and with spin–orbit coupling, in the DFT code (20 atoms): 27 s on 8 vCPUs (AMD EPYC).", "CCSD(T) in a triple-zeta basis, and MP2 in a quadruple-zeta one, in the DFT code (20 atoms): 30 s on one H200.", "PBE0 single points without and with spin–orbit coupling, in the DFT code, 2 runs (7 to 13 atoms): 5 to 13 s each on 4 vCPUs (AMD EPYC).", "CCSD(T) in a triple-zeta basis, and MP2 in a quadruple-zeta one, in the DFT code (7 atoms): 72 s on 16 vCPUs (AMD EPYC).", "CCSD(T) in a triple-zeta basis, and MP2 in a quadruple-zeta one, in the DFT code (13 atoms): 22 s on 8 vCPUs (AMD EPYC).", "PBE0-D3(BJ) single points of the two unrelaxed fragments, in the DFT code (7 atoms): 13 s on 8 vCPUs (AMD EPYC)."]}